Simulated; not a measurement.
{"material": "amorphous Ga₀.₈Ti₀.₂O₁.₆ on GaN", "family": "amorphous insulators on GaN and silicon carbide", "design": {"channel": "GaN", "host": "Ga", "guest": "Ti", "share": 0.2, "nitrogen": 0}, "what": "one periodic stack of amorphous Ga₀.₈Ti₀.₂O₁.₆ and GaN(0001), with two interfaces", "formula": "Ga160Ti10H18N120O89", "method": "Quenched from the melt with the learned potential PET-MAD, and partly relaxed in r²SCAN with the channel's inner planes held. The barriers use this stack's line-up, HSE06 edges for the channel, and dielectric-dependent PBE0 edges for the vibrating glass. The channel is two mirrored halves, whose backs are capped with hydrogen and face each other across a gap.", "check_against_measurements": {"summary": "Barriers for holes were compared with 18 photoemission values from three groups, mostly of simple oxides on GaN. A change of insulator within one group's values was 0.63 eV off, against 1.03 eV for predicting no change, but among the metal oxides alone it was hardly better than predicting no change. Barriers for electrons failed the same check (1.6 eV off, no better than no change), and oxynitrides, the interface's own dipole and the other properties are unchecked.", "properties": {"barrier for holes": {"bar": "missed, with an error in a change of 0.63 eV, where 0.5 was allowed and predicting no change gives 1.03", "least_change_taken_as_resolved": "0.65 eV"}}, "failed": {"barrier for electrons": "an error in a change of 1.63 eV, against a bar of 0.50 and 1.60 for predicting no change"}}, "known_limit": "Against 12 measured cases on GaN and SiC, ten of this method's conduction edges were within about 0.8 eV, as often high as low. MgO's was about 3 eV too low, and that of an oxide of Al and Ti 1.5 eV too high. So a change in the barrier for electrons between insulators was no better than predicting none.", "caveats": ["By our own rule, a cell is partly crystallised if its cations' strongest Bragg peak is over half a perfect crystal's. Glassy ones have 0.15 to 0.4 of it, and some lie between.", "The hybrid's gaps of these glasses can miss those of real films by about 2 eV either way. Silica's is 9.9 eV against a measured 8.9 (Afanas'ev and Stesmans, 2000), and MgO's barriers on GaN are 2.3 eV for holes and 0.1 for electrons, against a measured 1.2 and 2.8 (Supardan and colleagues, 2019)."], "against_photoemission": "This very pair wasn't compared. In the check's Ga₂O₃ on GaN, the insulator's conduction edge over the channel's valence edge is 0.38 eV below one group's measured value, and the barrier for holes is within 0.1 eV of one group's measured value. This design may miss by another amount.", "quench_ps": 13.8, "partly_crystallised": false, "strongest_bragg_peak_of_the_cations": 0.318, "barriers_ev": {"electrons": 1.64, "holes": 0.218}, "r2scan_gap_at_one_k_point_ev": 1.51, "largest_force_left_ev_angstrom": 0.053, "structure_from_learned_potential": {"lattice_angstrom": [[9.567, 5.524, 0.0], [-9.567, 5.524, 0.0], [0.0, 0.0, 48.833]], "sites_fractional": [["Ga", 0.0041, 0.501, 0.5739], ["Ga", 0.1641, 0.8347, 0.5743], ["Ga", 0.0012, 0.0046, 0.5734], ["Ga", 0.1671, 0.3334, 0.5731], ["Ga", 0.3333, 0.6637, 0.573], ["Ga", 0.3335, 0.1686, 0.5742], ["Ga", 0.5016, 0.5026, 0.5756], ["Ga", 0.6693, 0.8356, 0.5733], ["Ga", 0.5028, 0.0, 0.5754], ["Ga", 0.6687, 0.3351, 0.5762], ["Ga", 0.8314, 0.6632, 0.574], ["Ga", 0.83, 0.1636, 0.5737], ["N", 0.1685, 0.6688, 0.5612], ["N", 0.335, 0.0002, 0.5625], ["N", 0.1676, 0.1682, 0.5602], ["N", 0.3349, 0.4988, 0.5608], ["N", 0.4997, 0.8326, 0.5613], ["N", 0.5029, 0.3363, 0.5626], ["N", 0.6663, 0.667, 0.5612], ["N", 0.8337, 0.0013, 0.5604], ["N", 0.6655, 0.1677, 0.5616], ["N", 0.8361, 0.4986, 0.5615], ["N", 0.9968, 0.8341, 0.5616], ["N", 0.9979, 0.3312, 0.5613], ["Ga", 0.1668, 0.6669, 0.5212], ["Ga", 0.3339, 1.0, 0.5219], ["Ga", 0.1669, 0.1669, 0.5208], ["Ga", 0.3341, 0.4998, 0.5211], ["Ga", 0.5001, 0.8337, 0.5214], ["Ga", 0.5009, 0.3342, 0.5221], ["Ga", 0.6663, 0.6664, 0.5214], ["Ga", 0.8335, 0.0003, 0.5209], ["Ga", 0.6664, 0.1671, 0.5217], ["Ga", 0.8334, 0.4993, 0.5216], ["Ga", 0.9993, 0.8333, 0.5214], ["Ga", 0.9996, 0.3329, 0.5213], ["N", 0.0, 0.5, 0.5083], ["N", 0.1667, 0.8333, 0.5083], ["N", 0.0, 0.0, 0.5083], ["N", 0.1667, 0.3333, 0.5083], ["N", 0.3333, 0.6667, 0.5083], ["N", 0.3333, 0.1667, 0.5083], ["N", 0.5, 0.5, 0.5083], ["N", 0.6667, 0.8333, 0.5083], ["N", 0.5, 0.0, 0.5083], ["N", 0.6667, 0.3333, 0.5083], ["N", 0.8333, 0.6667, 0.5083], ["N", 0.8333, 0.1667, 0.5083], ["Ga", 0.0, 0.5, 0.4682], ["Ga", 0.1667, 0.8333, 0.4682], ["Ga", 0.0, 0.0, 0.4682], ["Ga", 0.1667, 0.3333, 0.4682], ["Ga", 0.3333, 0.6667, 0.4682], ["Ga", 0.3333, 0.1667, 0.4682], ["Ga", 0.5, 0.5, 0.4682], ["Ga", 0.6667, 0.8333, 0.4682], ["Ga", 0.5, 0.0, 0.4682], ["Ga", 0.6667, 0.3333, 0.4682], ["Ga", 0.8333, 0.6667, 0.4682], ["Ga", 0.8333, 0.1667, 0.4682], ["N", 0.1667, 0.6667, 0.4551], ["N", 0.3333, 1.0, 0.4551], ["N", 0.1667, 0.1667, 0.4551], ["N", 0.3333, 0.5, 0.4551], ["N", 0.5, 0.8333, 0.4551], ["N", 0.5, 0.3333, 0.4551], ["N", 0.6667, 0.6667, 0.4551], ["N", 0.8333, 1.0, 0.4551], ["N", 0.6667, 0.1667, 0.4551], ["N", 0.8333, 0.5, 0.4551], ["N", 0.0, 0.8333, 0.4551], ["N", 1.0, 0.3333, 0.4551], ["Ga", 0.1667, 0.6667, 0.415], ["Ga", 0.3333, 1.0, 0.415], ["Ga", 0.1667, 0.1667, 0.415], ["Ga", 0.3333, 0.5, 0.415], ["Ga", 0.5, 0.8333, 0.415], ["Ga", 0.5, 0.3333, 0.415], ["Ga", 0.6667, 0.6667, 0.415], ["Ga", 0.8333, 1.0, 0.415], ["Ga", 0.6667, 0.1667, 0.415], ["Ga", 0.8333, 0.5, 0.415], ["Ga", 0.0, 0.8333, 0.415], ["Ga", 1.0, 0.3333, 0.415], ["N", 0.0, 0.5, 0.4019], ["N", 0.1667, 0.8333, 0.4019], ["N", 0.0, 0.0, 0.4019], ["N", 0.1667, 0.3333, 0.4019], ["N", 0.3333, 0.6667, 0.4019], ["N", 0.3333, 0.1667, 0.4019], ["N", 0.5, 0.5, 0.4019], ["N", 0.6667, 0.8333, 0.4019], ["N", 0.5, 0.0, 0.4019], ["N", 0.6667, 0.3333, 0.4019], ["N", 0.8333, 0.6667, 0.4019], ["N", 0.8333, 0.1667, 0.4019], ["Ga", 0.0, 0.5, 0.3618], ["Ga", 0.1667, 0.8333, 0.3618], ["Ga", 0.0, 0.0, 0.3618], ["Ga", 0.1667, 0.3333, 0.3618], ["Ga", 0.3333, 0.6667, 0.3618], ["Ga", 0.3333, 0.1667, 0.3618], ["Ga", 0.5, 0.5, 0.3618], ["Ga", 0.6667, 0.8333, 0.3618], ["Ga", 0.5, 0.0, 0.3618], ["Ga", 0.6667, 0.3333, 0.3618], ["Ga", 0.8333, 0.6667, 0.3618], ["Ga", 0.8333, 0.1667, 0.3618], ["N", 0.1667, 0.6667, 0.3487], ["N", 0.3333, 1.0, 0.3487], ["N", 0.1667, 0.1667, 0.3487], ["N", 0.3333, 0.5, 0.3487], ["N", 0.5, 0.8333, 0.3487], ["N", 0.5, 0.3333, 0.3487], ["N", 0.6667, 0.6667, 0.3487], ["N", 0.8333, 1.0, 0.3487], ["N", 0.6667, 0.1667, 0.3487], ["N", 0.8333, 0.5, 0.3487], ["N", 0.0, 0.8333, 0.3487], ["N", 1.0, 0.3333, 0.3487], ["H", 0.3333, 1.0, 0.3278], ["H", 0.1667, 0.1667, 0.3278], ["H", 0.3333, 0.5, 0.3278], ["H", 0.5, 0.8333, 0.3278], ["H", 0.6667, 0.6667, 0.3278], ["H", 0.6667, 0.1667, 0.3278], ["H", 0.8333, 0.5, 0.3278], ["H", 0.0, 0.8333, 0.3278], ["H", 1.0, 0.3333, 0.3278], ["Ga", 0.9983, 0.5046, 0.9996], ["Ga", 0.1627, 0.835, 0.9995], ["Ga", 0.9961, 0.0036, 1.0], ["Ga", 0.1612, 0.3343, 0.9996], ["Ga", 0.333, 0.6702, 1.0], ["Ga", 0.3322, 0.1676, 0.0009], ["Ga", 0.4997, 0.497, 0.0007], ["Ga", 0.6629, 0.8314, 0.0004], ["Ga", 0.4977, 0.9951, 0.9996], ["Ga", 0.6617, 0.3251, 0.9982], ["Ga", 0.832, 0.6677, 0.002], ["Ga", 0.8301, 0.1632, 0.0037], ["N", 0.1647, 0.6695, 0.013], ["N", 0.3314, 0.999, 0.0123], ["N", 0.1656, 0.1704, 0.013], ["N", 0.3317, 0.4997, 0.0118], ["N", 0.4978, 0.831, 0.0139], ["N", 0.4999, 0.3308, 0.0132], ["N", 0.6639, 0.665, 0.0136], ["N", 0.8293, 0.9943, 0.0144], ["N", 0.6617, 0.1635, 0.0137], ["N", 0.8278, 0.4954, 0.0119], ["N", 0.9982, 0.8369, 0.0135], ["N", 0.9972, 0.3371, 0.0134], ["Ga", 0.1666, 0.6673, 0.0531], ["Ga", 0.3333, 0.9995, 0.0528], ["Ga", 0.1666, 0.1673, 0.0532], ["Ga", 0.3331, 0.5, 0.0527], ["Ga", 0.5, 0.8332, 0.0534], ["Ga", 0.5006, 0.333, 0.0532], ["Ga", 0.6663, 0.6668, 0.0535], ["Ga", 0.833, 0.9983, 0.0539], ["Ga", 0.6653, 0.1664, 0.0534], ["Ga", 0.8324, 0.4985, 0.0528], ["Ga", 0.0004, 0.8344, 0.0533], ["Ga", 0.0004, 0.3346, 0.0534], ["N", 0.0, 0.5, 0.0663], ["N", 0.1667, 0.8333, 0.0663], ["N", 0.0, 0.0, 0.0663], ["N", 0.1667, 0.3333, 0.0663], ["N", 0.3333, 0.6667, 0.0663], ["N", 0.3333, 0.1667, 0.0663], ["N", 0.5, 0.5, 0.0663], ["N", 0.6667, 0.8333, 0.0663], ["N", 0.5, 0.0, 0.0663], ["N", 0.6667, 0.3333, 0.0663], ["N", 0.8333, 0.6667, 0.0663], ["N", 0.8333, 0.1667, 0.0663], ["Ga", 0.0, 0.5, 0.1064], ["Ga", 0.1667, 0.8333, 0.1064], ["Ga", 0.0, 0.0, 0.1064], ["Ga", 0.1667, 0.3333, 0.1064], ["Ga", 0.3333, 0.6667, 0.1064], ["Ga", 0.3333, 0.1667, 0.1064], ["Ga", 0.5, 0.5, 0.1064], ["Ga", 0.6667, 0.8333, 0.1064], ["Ga", 0.5, 0.0, 0.1064], ["Ga", 0.6667, 0.3333, 0.1064], ["Ga", 0.8333, 0.6667, 0.1064], ["Ga", 0.8333, 0.1667, 0.1064], ["N", 0.1667, 0.6667, 0.1195], ["N", 0.3333, 1.0, 0.1195], ["N", 0.1667, 0.1667, 0.1195], ["N", 0.3333, 0.5, 0.1195], ["N", 0.5, 0.8333, 0.1195], ["N", 0.5, 0.3333, 0.1195], ["N", 0.6667, 0.6667, 0.1195], ["N", 0.8333, 1.0, 0.1195], ["N", 0.6667, 0.1667, 0.1195], ["N", 0.8333, 0.5, 0.1195], ["N", 0.0, 0.8333, 0.1195], ["N", 1.0, 0.3333, 0.1195], ["Ga", 0.1667, 0.6667, 0.1596], ["Ga", 0.3333, 1.0, 0.1596], ["Ga", 0.1667, 0.1667, 0.1596], ["Ga", 0.3333, 0.5, 0.1596], ["Ga", 0.5, 0.8333, 0.1596], ["Ga", 0.5, 0.3333, 0.1596], ["Ga", 0.6667, 0.6667, 0.1596], ["Ga", 0.8333, 1.0, 0.1596], ["Ga", 0.6667, 0.1667, 0.1596], ["Ga", 0.8333, 0.5, 0.1596], ["Ga", 0.0, 0.8333, 0.1596], ["Ga", 1.0, 0.3333, 0.1596], ["N", 0.0, 0.5, 0.1727], ["N", 0.1667, 0.8333, 0.1727], ["N", 0.0, 0.0, 0.1727], ["N", 0.1667, 0.3333, 0.1727], ["N", 0.3333, 0.6667, 0.1727], ["N", 0.3333, 0.1667, 0.1727], ["N", 0.5, 0.5, 0.1727], ["N", 0.6667, 0.8333, 0.1727], ["N", 0.5, 0.0, 0.1727], ["N", 0.6667, 0.3333, 0.1727], ["N", 0.8333, 0.6667, 0.1727], ["N", 0.8333, 0.1667, 0.1727], ["Ga", 0.0, 0.5, 0.2127], ["Ga", 0.1667, 0.8333, 0.2127], ["Ga", 0.0, 0.0, 0.2127], ["Ga", 0.1667, 0.3333, 0.2127], ["Ga", 0.3333, 0.6667, 0.2127], ["Ga", 0.3333, 0.1667, 0.2127], ["Ga", 0.5, 0.5, 0.2127], ["Ga", 0.6667, 0.8333, 0.2127], ["Ga", 0.5, 0.0, 0.2127], ["Ga", 0.6667, 0.3333, 0.2127], ["Ga", 0.8333, 0.6667, 0.2127], ["Ga", 0.8333, 0.1667, 0.2127], ["N", 0.1667, 0.6667, 0.2258], ["N", 0.3333, 1.0, 0.2258], ["N", 0.1667, 0.1667, 0.2258], ["N", 0.3333, 0.5, 0.2258], ["N", 0.5, 0.8333, 0.2258], ["N", 0.5, 0.3333, 0.2258], ["N", 0.6667, 0.6667, 0.2258], ["N", 0.8333, 1.0, 0.2258], ["N", 0.6667, 0.1667, 0.2258], ["N", 0.8333, 0.5, 0.2258], ["N", 0.0, 0.8333, 0.2258], ["N", 1.0, 0.3333, 0.2258], ["H", 0.3333, 1.0, 0.2467], ["H", 0.1667, 0.1667, 0.2467], ["H", 0.3333, 0.5, 0.2467], ["H", 0.5, 0.8333, 0.2467], ["H", 0.6667, 0.6667, 0.2467], ["H", 0.6667, 0.1667, 0.2467], ["H", 0.8333, 0.5, 0.2467], ["H", 0.0, 0.8333, 0.2467], ["H", 1.0, 0.3333, 0.2467], ["O", 0.1346, 0.851, 0.9618], ["O", 0.6344, 0.527, 0.8136], ["Ga", 0.1273, 0.3679, 0.7376], ["Ga", 0.4911, 0.8205, 0.6287], ["O", 0.9144, 0.0084, 0.8248], ["Ga", 0.899, 0.127, 0.7793], ["Ga", 0.0179, 0.8253, 0.64], ["O", 0.0887, 0.8797, 0.8011], ["O", 0.0463, 0.7895, 0.7414], ["Ga", 0.3675, 0.0232, 0.7415], ["Ga", 0.6342, 0.8242, 0.6866], ["Ga", 0.6725, 0.6575, 0.9484], ["O", 0.8765, 0.8915, 0.8849], ["Ga", 0.2915, 0.6299, 0.6923], ["O", 0.5848, 0.4796, 0.7362], ["Ga", 0.9831, 0.3219, 0.6294], ["Ga", 0.7744, 0.8694, 0.8487], ["O", 0.2157, 0.5107, 0.6609], ["O", 0.8196, 0.1343, 0.9672], ["O", 0.7153, 0.958, 0.7167], ["O", 0.6384, 0.7933, 0.9627], ["O", 0.3279, 0.8067, 0.6481], ["O", 0.4824, 0.3615, 0.9098], ["O", 0.0275, 0.4992, 0.6122], ["O", 0.2364, 0.0536, 0.7572], ["O", 0.5388, 0.9981, 0.6128], ["Ga", 0.9679, 0.1815, 0.9428], ["Ti", 0.6775, 0.6593, 0.6357], ["O", 0.3722, 0.0331, 0.7019], ["O", 0.0163, 0.0606, 0.7698], ["Ga", 0.1633, 0.0266, 0.9477], ["Ga", 0.4948, 0.3177, 0.9449], ["O", 0.8342, 0.6742, 0.9639], ["O", 0.8286, 0.1562, 0.6128], ["O", 0.1918, 0.7236, 0.6963], ["O", 0.2964, 0.3247, 0.6557], ["O", 0.6745, 0.6395, 0.9124], ["Ga", 0.5256, 0.5967, 0.8297], ["Ga", 0.1563, 0.3257, 0.6761], ["O", 0.1292, 0.4893, 0.9115], ["O", 0.8386, 0.229, 0.9219], ["O", 0.7661, 0.3759, 0.7654], ["O", 0.4566, 0.8016, 0.6953], ["O", 0.2549, 0.3537, 0.7578], ["O", 0.8494, 0.8246, 0.6452], ["O", 0.9478, 0.6844, 0.9087], ["Ga", 0.0845, 0.0066, 0.8245], ["O", 0.0186, 0.2014, 0.6514], ["O", 0.6575, 0.2631, 0.8211], ["O", 0.9062, 0.2454, 0.8082], ["O", 0.0405, 0.2485, 0.7054], ["O", 0.3042, 0.1674, 0.6108], ["Ga", 0.9882, 0.6906, 0.944], ["O", 0.3086, 0.5073, 0.7151], ["O", 0.5315, 0.4854, 0.9634], ["O", 0.9214, 0.5498, 0.8096], ["O", 0.7211, 0.977, 0.7741], ["Ga", 0.0993, 0.3386, 0.8878], ["Ga", 0.0411, 0.6578, 0.7196], ["O", 0.7485, 0.0244, 0.8604], ["O", 0.9351, 0.2635, 0.7523], ["O", 0.1669, 0.3492, 0.611], ["O", 0.0988, 0.2135, 0.8591], ["O", 0.5161, 0.9773, 0.9627], ["O", 0.7661, 0.234, 0.7074], ["O", 0.6259, 0.9866, 0.9173], ["Ga", 0.5844, 0.3451, 0.7577], ["O", 0.1274, 0.8044, 0.6111], ["O", 0.157, 0.0006, 0.9124], ["O", 0.0582, 0.186, 0.9114], ["O", 0.85, 0.5261, 0.7133], ["Ti", 0.8138, 0.6707, 0.8847], ["Ga", 0.6941, 0.8012, 0.7838], ["Ga", 0.3275, 0.4839, 0.6309], ["Ti", 0.0361, 0.8986, 0.7681], ["O", 0.5378, 0.1917, 0.7364], ["O", 0.6339, 0.7815, 0.8194], ["Ga", 0.157, 0.6718, 0.6316], ["Ti", 0.4733, 0.5541, 0.896], ["Ti", 0.1766, 0.1509, 0.6346], ["O", 0.8434, 0.3354, 0.6506], ["O", 0.0184, 0.0477, 0.9627], ["O", 0.3349, 0.6563, 0.6116], ["O", 0.7902, 0.6177, 0.6105], ["Ga", 0.2567, 0.2128, 0.7763], ["O", 0.7118, 0.5533, 0.6594], ["O", 0.8355, 0.7615, 0.7819], ["O", 0.7664, 0.9971, 0.6666], ["O", 0.4542, 0.2869, 0.7844], ["O", 0.1265, 0.3531, 0.9617], ["O", 0.6164, 0.1949, 0.8862], ["O", 0.3309, 0.1742, 0.9623], ["Ga", 0.8259, 0.3645, 0.8057], ["O", 0.3009, 0.4291, 0.8814], ["O", 0.4239, 0.9022, 0.7503], ["Ga", 0.4887, 0.5755, 0.732], ["Ti", 0.0601, 0.0323, 0.8866], ["O", 0.138, 0.9958, 0.8588], ["Ga", 0.5856, 0.907, 0.7457], ["O", 0.6795, 0.3272, 0.614], ["Ga", 0.2803, 0.3174, 0.8433], ["O", 0.5725, 0.6506, 0.8665], ["O", 0.6247, 0.663, 0.7023], ["Ga", 0.5671, 0.3257, 0.8796], ["O", 0.7262, 0.4943, 0.8743], ["Ga", 0.6692, 0.1727, 0.6333], ["Ga", 0.8417, 0.1207, 0.6973], ["O", 0.5803, 0.3422, 0.6885], ["Ga", 0.6757, 0.1318, 0.945], ["O", 0.3476, 0.4752, 0.8232], ["Ga", 0.3592, 0.8935, 0.6814], ["O", 0.326, 0.68, 0.9619], ["O", 0.0237, 0.5517, 0.9607], ["O", 0.2132, 0.1851, 0.8131], ["O", 0.005, 0.0337, 0.6109], ["O", 0.6305, 0.2773, 0.9599], ["Ga", 0.5163, 0.829, 0.9395], ["O", 0.9199, 0.2843, 0.8711], ["O", 0.8464, 0.7401, 0.8456], ["Ti", 0.5699, 0.188, 0.697], ["O", 0.0553, 0.499, 0.732], ["Ti", 0.7417, 0.1405, 0.8889], ["Ti", 0.8613, 0.3691, 0.7352], ["Ga", 0.8324, 0.6472, 0.8128], ["Ga", 0.5429, 0.3325, 0.8184], ["Ga", 0.8215, 0.4889, 0.6381], ["O", 0.1384, 0.9995, 0.6545], ["O", 0.4434, 0.6644, 0.9185], ["O", 0.9954, 0.6513, 0.6515], ["Ga", 0.6867, 0.5282, 0.7005], ["O", 0.5502, 0.7198, 0.6525], ["O", 0.5509, 0.7231, 0.7564], ["O", 0.5654, 0.0906, 0.665], ["O", 0.4994, 0.5284, 0.6139], ["Ti", 0.1699, 0.5247, 0.9452], ["Ga", 0.9177, 0.1687, 0.8419], ["O", 0.4438, 0.301, 0.8509], ["O", 0.6789, 0.8483, 0.6113], ["Ga", 0.8439, 0.9919, 0.6323]]}, "structure_after_r2scan": {"lattice_angstrom": [[9.567, 5.524, 0.0], [-9.567, 5.524, 0.0], [0.0, 0.0, 48.833]], "sites_fractional": [["Ga", 0.0057, 0.5012, 0.5741], ["Ga", 0.1653, 0.8346, 0.5745], ["Ga", 0.0025, 0.0049, 0.5736], ["Ga", 0.1687, 0.3336, 0.5733], ["Ga", 0.335, 0.6643, 0.5733], ["Ga", 0.3347, 0.1684, 0.5741], ["Ga", 0.5028, 0.5027, 0.5759], ["Ga", 0.6709, 0.8359, 0.5737], ["Ga", 0.5042, 0.9998, 0.5756], ["Ga", 0.6703, 0.335, 0.5763], ["Ga", 0.8322, 0.6629, 0.5742], ["Ga", 0.8316, 0.1639, 0.5741], ["N", 0.1699, 0.669, 0.5612], ["N", 0.3362, 0.0, 0.5624], ["N", 0.1688, 0.1684, 0.5602], ["N", 0.3364, 0.4994, 0.5609], ["N", 0.5014, 0.8327, 0.5614], ["N", 0.5044, 0.3366, 0.5626], ["N", 0.6673, 0.667, 0.5613], ["N", 0.8351, 0.0018, 0.5605], ["N", 0.667, 0.1675, 0.5617], ["N", 0.8375, 0.4988, 0.5616], ["N", 0.998, 0.8341, 0.5617], ["N", 0.9995, 0.3315, 0.5614], ["Ga", 0.167, 0.667, 0.5214], ["Ga", 0.3341, 1.0, 0.522], ["Ga", 0.1669, 0.167, 0.5209], ["Ga", 0.3343, 0.4999, 0.5213], ["Ga", 0.5003, 0.8337, 0.5215], ["Ga", 0.5011, 0.3344, 0.5222], ["Ga", 0.6664, 0.6665, 0.5216], ["Ga", 0.8336, 0.0004, 0.521], ["Ga", 0.6665, 0.167, 0.5218], ["Ga", 0.8336, 0.4994, 0.5217], ["Ga", 0.9993, 0.8333, 0.5216], ["Ga", 0.9997, 0.3329, 0.5214], ["N", 0.0, 0.5, 0.5083], ["N", 0.1667, 0.8333, 0.5083], ["N", 0.0, 0.0, 0.5083], ["N", 0.1667, 0.3333, 0.5083], ["N", 0.3333, 0.6667, 0.5083], ["N", 0.3333, 0.1667, 0.5083], ["N", 0.5, 0.5, 0.5083], ["N", 0.6667, 0.8333, 0.5083], ["N", 0.5, 0.0, 0.5083], ["N", 0.6667, 0.3333, 0.5083], ["N", 0.8333, 0.6667, 0.5083], ["N", 0.8333, 0.1667, 0.5083], ["Ga", 0.0, 0.5, 0.4682], ["Ga", 0.1667, 0.8333, 0.4682], ["Ga", 0.0, 0.0, 0.4682], ["Ga", 0.1667, 0.3333, 0.4682], ["Ga", 0.3333, 0.6667, 0.4682], ["Ga", 0.3333, 0.1667, 0.4682], ["Ga", 0.5, 0.5, 0.4682], ["Ga", 0.6667, 0.8333, 0.4682], ["Ga", 0.5, 0.0, 0.4682], ["Ga", 0.6667, 0.3333, 0.4682], ["Ga", 0.8333, 0.6667, 0.4682], ["Ga", 0.8333, 0.1667, 0.4682], ["N", 0.1667, 0.6667, 0.4551], ["N", 0.3333, 1.0, 0.4551], ["N", 0.1667, 0.1667, 0.4551], ["N", 0.3333, 0.5, 0.4551], ["N", 0.5, 0.8333, 0.4551], ["N", 0.5, 0.3333, 0.4551], ["N", 0.6667, 0.6667, 0.4551], ["N", 0.8333, 1.0, 0.4551], ["N", 0.6667, 0.1667, 0.4551], ["N", 0.8333, 0.5, 0.4551], ["N", 0.0, 0.8333, 0.4551], ["N", 1.0, 0.3333, 0.4551], ["Ga", 0.1667, 0.6667, 0.415], ["Ga", 0.3333, 1.0, 0.415], ["Ga", 0.1667, 0.1667, 0.415], ["Ga", 0.3333, 0.5, 0.415], ["Ga", 0.5, 0.8333, 0.415], ["Ga", 0.5, 0.3333, 0.415], ["Ga", 0.6667, 0.6667, 0.415], ["Ga", 0.8333, 1.0, 0.415], ["Ga", 0.6667, 0.1667, 0.415], ["Ga", 0.8333, 0.5, 0.415], ["Ga", 0.0, 0.8333, 0.415], ["Ga", 1.0, 0.3333, 0.415], ["N", 0.0, 0.5, 0.4019], ["N", 0.1667, 0.8333, 0.4019], ["N", 0.0, 0.0, 0.4019], ["N", 0.1667, 0.3333, 0.4019], ["N", 0.3333, 0.6667, 0.4019], ["N", 0.3333, 0.1667, 0.4019], ["N", 0.5, 0.5, 0.4019], ["N", 0.6667, 0.8333, 0.4019], ["N", 0.5, 0.0, 0.4019], ["N", 0.6667, 0.3333, 0.4019], ["N", 0.8333, 0.6667, 0.4019], ["N", 0.8333, 0.1667, 0.4019], ["Ga", 0.0, 0.5, 0.3618], ["Ga", 0.1667, 0.8333, 0.3618], ["Ga", 0.0, 0.0, 0.3618], ["Ga", 0.1667, 0.3333, 0.3618], ["Ga", 0.3333, 0.6667, 0.3618], ["Ga", 0.3333, 0.1667, 0.3618], ["Ga", 0.5, 0.5, 0.3618], ["Ga", 0.6667, 0.8333, 0.3618], ["Ga", 0.5, 0.0, 0.3618], ["Ga", 0.6667, 0.3333, 0.3618], ["Ga", 0.8333, 0.6667, 0.3618], ["Ga", 0.8333, 0.1667, 0.3618], ["N", 0.1667, 0.6667, 0.3487], ["N", 0.3333, 1.0, 0.3487], ["N", 0.1667, 0.1667, 0.3487], ["N", 0.3333, 0.5, 0.3487], ["N", 0.5, 0.8333, 0.3487], ["N", 0.5, 0.3333, 0.3487], ["N", 0.6667, 0.6667, 0.3487], ["N", 0.8333, 1.0, 0.3487], ["N", 0.6667, 0.1667, 0.3487], ["N", 0.8333, 0.5, 0.3487], ["N", 0.0, 0.8333, 0.3487], ["N", 1.0, 0.3333, 0.3487], ["H", 0.3333, 1.0, 0.3278], ["H", 0.1667, 0.1667, 0.3278], ["H", 0.3333, 0.5, 0.3278], ["H", 0.5, 0.8333, 0.3278], ["H", 0.6667, 0.6667, 0.3278], ["H", 0.6667, 0.1667, 0.3278], ["H", 0.8333, 0.5, 0.3278], ["H", 0.0, 0.8333, 0.3278], ["H", 1.0, 0.3333, 0.3278], ["Ga", 0.9994, 0.505, 0.9993], ["Ga", 0.1639, 0.8356, 0.9994], ["Ga", 0.997, 0.0033, 0.9998], ["Ga", 0.1621, 0.3347, 0.9995], ["Ga", 0.3343, 0.6711, 0.9997], ["Ga", 0.3329, 0.1682, 0.0006], ["Ga", 0.5009, 0.4973, 0.0005], ["Ga", 0.664, 0.8317, 0.0002], ["Ga", 0.499, 0.9957, 0.9994], ["Ga", 0.6625, 0.3251, 0.9982], ["Ga", 0.833, 0.6679, 0.0017], ["Ga", 0.8309, 0.1634, 0.0035], ["N", 0.1659, 0.67, 0.0129], ["N", 0.3326, 0.9998, 0.0123], ["N", 0.1665, 0.1708, 0.013], ["N", 0.3328, 0.5002, 0.0118], ["N", 0.4992, 0.8316, 0.0138], ["N", 0.5008, 0.3311, 0.0132], ["N", 0.665, 0.6652, 0.0137], ["N", 0.8306, 0.9947, 0.0144], ["N", 0.6628, 0.1638, 0.0137], ["N", 0.829, 0.4958, 0.0119], ["N", 0.9991, 0.8369, 0.0135], ["N", 0.9981, 0.3376, 0.0133], ["Ga", 0.1667, 0.6675, 0.0529], ["Ga", 0.3334, 0.9996, 0.0527], ["Ga", 0.1666, 0.1674, 0.053], ["Ga", 0.3332, 0.5001, 0.0525], ["Ga", 0.5001, 0.8333, 0.0533], ["Ga", 0.5006, 0.333, 0.0531], ["Ga", 0.6664, 0.6669, 0.0533], ["Ga", 0.833, 0.9982, 0.0537], ["Ga", 0.6653, 0.1664, 0.0533], ["Ga", 0.8324, 0.4985, 0.0526], ["Ga", 0.0003, 0.8345, 0.0532], ["Ga", 0.0004, 0.3348, 0.0533], ["N", 0.0, 0.5, 0.0663], ["N", 0.1667, 0.8333, 0.0663], ["N", 0.0, 0.0, 0.0663], ["N", 0.1667, 0.3333, 0.0663], ["N", 0.3333, 0.6667, 0.0663], ["N", 0.3333, 0.1667, 0.0663], ["N", 0.5, 0.5, 0.0663], ["N", 0.6667, 0.8333, 0.0663], ["N", 0.5, 0.0, 0.0663], ["N", 0.6667, 0.3333, 0.0663], ["N", 0.8333, 0.6667, 0.0663], ["N", 0.8333, 0.1667, 0.0663], ["Ga", 0.0, 0.5, 0.1064], ["Ga", 0.1667, 0.8333, 0.1064], ["Ga", 0.0, 0.0, 0.1064], ["Ga", 0.1667, 0.3333, 0.1064], ["Ga", 0.3333, 0.6667, 0.1064], ["Ga", 0.3333, 0.1667, 0.1064], ["Ga", 0.5, 0.5, 0.1064], ["Ga", 0.6667, 0.8333, 0.1064], ["Ga", 0.5, 0.0, 0.1064], ["Ga", 0.6667, 0.3333, 0.1064], ["Ga", 0.8333, 0.6667, 0.1064], ["Ga", 0.8333, 0.1667, 0.1064], ["N", 0.1667, 0.6667, 0.1195], ["N", 0.3333, 1.0, 0.1195], ["N", 0.1667, 0.1667, 0.1195], ["N", 0.3333, 0.5, 0.1195], ["N", 0.5, 0.8333, 0.1195], ["N", 0.5, 0.3333, 0.1195], ["N", 0.6667, 0.6667, 0.1195], ["N", 0.8333, 1.0, 0.1195], ["N", 0.6667, 0.1667, 0.1195], ["N", 0.8333, 0.5, 0.1195], ["N", 0.0, 0.8333, 0.1195], ["N", 1.0, 0.3333, 0.1195], ["Ga", 0.1667, 0.6667, 0.1596], ["Ga", 0.3333, 1.0, 0.1596], ["Ga", 0.1667, 0.1667, 0.1596], ["Ga", 0.3333, 0.5, 0.1596], ["Ga", 0.5, 0.8333, 0.1596], ["Ga", 0.5, 0.3333, 0.1596], ["Ga", 0.6667, 0.6667, 0.1596], ["Ga", 0.8333, 1.0, 0.1596], ["Ga", 0.6667, 0.1667, 0.1596], ["Ga", 0.8333, 0.5, 0.1596], ["Ga", 0.0, 0.8333, 0.1596], ["Ga", 1.0, 0.3333, 0.1596], ["N", 0.0, 0.5, 0.1727], ["N", 0.1667, 0.8333, 0.1727], ["N", 0.0, 0.0, 0.1727], ["N", 0.1667, 0.3333, 0.1727], ["N", 0.3333, 0.6667, 0.1727], ["N", 0.3333, 0.1667, 0.1727], ["N", 0.5, 0.5, 0.1727], ["N", 0.6667, 0.8333, 0.1727], ["N", 0.5, 0.0, 0.1727], ["N", 0.6667, 0.3333, 0.1727], ["N", 0.8333, 0.6667, 0.1727], ["N", 0.8333, 0.1667, 0.1727], ["Ga", 0.0, 0.5, 0.2127], ["Ga", 0.1667, 0.8333, 0.2127], ["Ga", 0.0, 0.0, 0.2127], ["Ga", 0.1667, 0.3333, 0.2127], ["Ga", 0.3333, 0.6667, 0.2127], ["Ga", 0.3333, 0.1667, 0.2127], ["Ga", 0.5, 0.5, 0.2127], ["Ga", 0.6667, 0.8333, 0.2127], ["Ga", 0.5, 0.0, 0.2127], ["Ga", 0.6667, 0.3333, 0.2127], ["Ga", 0.8333, 0.6667, 0.2127], ["Ga", 0.8333, 0.1667, 0.2127], ["N", 0.1667, 0.6667, 0.2258], ["N", 0.3333, 1.0, 0.2258], ["N", 0.1667, 0.1667, 0.2258], ["N", 0.3333, 0.5, 0.2258], ["N", 0.5, 0.8333, 0.2258], ["N", 0.5, 0.3333, 0.2258], ["N", 0.6667, 0.6667, 0.2258], ["N", 0.8333, 1.0, 0.2258], ["N", 0.6667, 0.1667, 0.2258], ["N", 0.8333, 0.5, 0.2258], ["N", 0.0, 0.8333, 0.2258], ["N", 1.0, 0.3333, 0.2258], ["H", 0.3333, 1.0, 0.2467], ["H", 0.1667, 0.1667, 0.2467], ["H", 0.3333, 0.5, 0.2467], ["H", 0.5, 0.8333, 0.2467], ["H", 0.6667, 0.6667, 0.2467], ["H", 0.6667, 0.1667, 0.2467], ["H", 0.8333, 0.5, 0.2467], ["H", 0.0, 0.8333, 0.2467], ["H", 1.0, 0.3333, 0.2467], ["O", 0.136, 0.8526, 0.9619], ["O", 0.6391, 0.524, 0.8137], ["Ga", 0.1306, 0.3592, 0.7385], ["Ga", 0.4941, 0.8215, 0.6294], ["O", 0.9188, 0.0064, 0.8247], ["Ga", 0.9046, 0.1201, 0.7806], ["Ga", 0.0229, 0.8253, 0.6406], ["O", 0.0943, 0.8756, 0.8016], ["O", 0.0529, 0.7864, 0.7412], ["Ga", 0.3748, 0.0194, 0.7422], ["Ga", 0.6382, 0.8191, 0.6874], ["Ga", 0.6739, 0.6576, 0.9482], ["O", 0.8803, 0.8918, 0.8851], ["Ga", 0.2951, 0.6207, 0.6932], ["O", 0.5878, 0.4712, 0.7366], ["Ga", 0.9881, 0.323, 0.6299], ["Ga", 0.7791, 0.868, 0.8489], ["O", 0.22, 0.5057, 0.6614], ["O", 0.8198, 0.1327, 0.9672], ["O", 0.7196, 0.9508, 0.7175], ["O", 0.6393, 0.7922, 0.9628], ["O", 0.3313, 0.8071, 0.6489], ["O", 0.4865, 0.361, 0.9098], ["O", 0.0328, 0.5004, 0.6123], ["O", 0.2432, 0.0493, 0.7577], ["O", 0.5413, 0.9974, 0.6128], ["Ga", 0.9682, 0.1819, 0.9427], ["Ti", 0.6812, 0.657, 0.6363], ["O", 0.3772, 0.027, 0.7024], ["O", 0.0236, 0.0568, 0.7703], ["Ga", 0.1644, 0.0279, 0.9474], ["Ga", 0.4974, 0.3176, 0.9449], ["O", 0.8359, 0.6746, 0.9638], ["O", 0.8327, 0.1581, 0.613], ["O", 0.1937, 0.7124, 0.6972], ["O", 0.3, 0.3209, 0.6557], ["O", 0.6796, 0.6386, 0.9125], ["Ga", 0.5301, 0.5931, 0.8302], ["Ga", 0.161, 0.3207, 0.6768], ["O", 0.1318, 0.4871, 0.9115], ["O", 0.8405, 0.2298, 0.9221], ["O", 0.7705, 0.3672, 0.7665], ["O", 0.4589, 0.7929, 0.6957], ["O", 0.2609, 0.3481, 0.7582], ["O", 0.8534, 0.8223, 0.6451], ["O", 0.9548, 0.6882, 0.9086], ["Ga", 0.0889, 0.0028, 0.8247], ["O", 0.0234, 0.2008, 0.6514], ["O", 0.6656, 0.263, 0.8226], ["O", 0.9113, 0.2421, 0.8088], ["O", 0.0447, 0.2415, 0.7058], ["O", 0.3061, 0.1668, 0.6105], ["Ga", 0.9907, 0.6923, 0.9439], ["O", 0.3124, 0.497, 0.7153], ["O", 0.5336, 0.4851, 0.9633], ["O", 0.9274, 0.5469, 0.8101], ["O", 0.7265, 0.971, 0.7749], ["Ga", 0.1042, 0.3367, 0.888], ["Ga", 0.0435, 0.6485, 0.7209], ["O", 0.7516, 0.0216, 0.8606], ["O", 0.9397, 0.255, 0.753], ["O", 0.171, 0.3496, 0.6111], ["O", 0.1027, 0.2088, 0.8597], ["O", 0.5173, 0.9772, 0.9626], ["O", 0.7714, 0.2276, 0.708], ["O", 0.6297, 0.9835, 0.9176], ["Ga", 0.5901, 0.3384, 0.7582], ["O", 0.1327, 0.8061, 0.6113], ["O", 0.165, 0.0014, 0.9123], ["O", 0.0612, 0.1847, 0.9119], ["O", 0.8529, 0.5182, 0.7145], ["Ti", 0.8181, 0.6689, 0.8847], ["Ga", 0.6996, 0.7952, 0.7844], ["Ga", 0.3308, 0.4815, 0.6315], ["Ti", 0.0426, 0.8944, 0.7684], ["O", 0.5458, 0.1864, 0.7367], ["O", 0.6389, 0.778, 0.82], ["Ga", 0.163, 0.6734, 0.6315], ["Ti", 0.4775, 0.5504, 0.8963], ["Ti", 0.1796, 0.15, 0.6346], ["O", 0.8499, 0.3379, 0.6508], ["O", 0.0192, 0.0467, 0.9626], ["O", 0.3383, 0.6584, 0.6119], ["O", 0.7915, 0.6166, 0.6106], ["Ga", 0.2627, 0.2072, 0.7769], ["O", 0.718, 0.5515, 0.6599], ["O", 0.8421, 0.7575, 0.7824], ["O", 0.7725, 0.9924, 0.6675], ["O", 0.4602, 0.2796, 0.785], ["O", 0.1271, 0.3542, 0.9619], ["O", 0.6185, 0.1918, 0.8875], ["O", 0.3319, 0.1762, 0.9622], ["Ga", 0.8323, 0.3615, 0.8063], ["O", 0.3046, 0.4263, 0.8815], ["O", 0.4288, 0.8959, 0.7503], ["Ga", 0.4923, 0.5673, 0.7328], ["Ti", 0.0646, 0.0308, 0.8866], ["O", 0.1399, 0.9897, 0.859], ["Ga", 0.5907, 0.9006, 0.7468], ["O", 0.6843, 0.3273, 0.6139], ["Ga", 0.2851, 0.3144, 0.8438], ["O", 0.5787, 0.6448, 0.8669], ["O", 0.6267, 0.6555, 0.7026], ["Ga", 0.5729, 0.3244, 0.8799], ["O", 0.7331, 0.4915, 0.8748], ["Ga", 0.6753, 0.1741, 0.6335], ["Ga", 0.846, 0.1137, 0.6982], ["O", 0.5859, 0.3367, 0.6887], ["Ga", 0.6763, 0.1294, 0.9446], ["O", 0.3526, 0.4717, 0.8236], ["Ga", 0.355, 0.88, 0.6834], ["O", 0.3278, 0.6805, 0.9618], ["O", 0.0251, 0.5528, 0.9608], ["O", 0.2192, 0.1817, 0.8137], ["O", 0.0073, 0.0348, 0.6109], ["O", 0.6315, 0.2764, 0.96], ["Ga", 0.5163, 0.8266, 0.9393], ["O", 0.924, 0.2815, 0.8716], ["O", 0.8504, 0.7373, 0.8459], ["Ti", 0.5752, 0.1817, 0.697], ["O", 0.0586, 0.4904, 0.7327], ["Ti", 0.7452, 0.1383, 0.889], ["Ti", 0.8645, 0.3595, 0.7362], ["Ga", 0.8378, 0.6436, 0.8133], ["Ga", 0.549, 0.3296, 0.8188], ["Ga", 0.8272, 0.4895, 0.6385], ["O", 0.1409, 0.9996, 0.6547], ["O", 0.4473, 0.6611, 0.9189], ["O", 0.0011, 0.6518, 0.6515], ["Ga", 0.6906, 0.5215, 0.7012], ["O", 0.5558, 0.7194, 0.6526], ["O", 0.5567, 0.7165, 0.7569], ["O", 0.5769, 0.0905, 0.665], ["O", 0.5012, 0.5273, 0.6141], ["Ti", 0.1707, 0.5248, 0.9452], ["Ga", 0.9214, 0.1652, 0.8425], ["O", 0.4493, 0.2985, 0.8514], ["O", 0.6827, 0.8492, 0.6115], ["Ga", 0.8474, 0.9901, 0.6329]]}, "definitions": "The barrier for holes is the channel's valence edge less the insulator's, and that for electrons is the insulator's conduction edge less the channel's. By our own rule, the glass's valence edge passes over one filled level for every 20 anions, which in oxides usually puts it 0.2 to 0.7 eV under the highest, and with nitrogen can put it further. Its conduction edge passes over up to as many empty levels that are spread over fewer than ten atoms.", "run_times": ["r²SCAN and HSE06 on the channel's crystal (4 atoms): 11 s on 16 vCPUs (Intel Xeon).", "melt, quench and vibrations of the glass with PET-MAD, 6 runs (117 atoms): 940 to 2,335 s each on 4 vCPUs (AMD EPYC, Intel Xeon).", "r²SCAN relaxation of the glass in the DFT code, 6 runs (117 atoms): 275 to 607 s each on 16 vCPUs (Intel Xeon).", "levels of the glass in the DFT code, once with HSE06 and twice with dielectric-dependent PBE0, 6 runs (117 atoms): 354 to 518 s each on 16 vCPUs (AMD EPYC, Intel Xeon).", "melt and quench of the insulator on the channel with PET-MAD, 10 runs (307 atoms): 1,610 to 1,977 s each on 16 vCPUs (AMD EPYC).", "r²SCAN relaxation of the stack in the DFT code, 10 runs (397 atoms): 468 to 921 s each on 16 vCPUs (AMD EPYC, Intel Xeon)."]}